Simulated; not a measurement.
{"formula": "Sr6Ni5O15", "space_group": "R32", "property": "band gap", "method": {"name": "HSE06, without phonons or spin–orbit coupling", "program": "dft", "known_error": "In our tests on 44 magnetic insulators of 3d metals, HSE06 missed the measured gap, mostly an edge of absorption, by 0.7 eV on average, and was usually too wide."}, "notes": ["The least direct gap is taken within one spin.", "HSE06's band edges were sought on its k-mesh, at points where the ground state's bands lie at or near their edges, and where its own levels pointed to a narrower gap. So a place that symmetry doesn't fix is usually taken from those bands, and is only rough.", "Coordinates of k are in the reciprocal axes of the conventional cell.", "The remaining notes are on the crystal's structure and ground state.", "r²SCAN+U can choose the wrong magnetic order, or give one to a crystal that really has none."], "caution": "The crystal's structure or ground state is in some doubt; see the notes after the results.", "structure": {"cell": {"a": 9.436, "c": 12.535}, "sites": [["Sr", "9d", 0.3533, 0, 0], ["Sr", "9e", 0.6648, 0, 0.5], ["Ni", "3a", 0, 0, 0], ["Ni", "6c", 0, 0, 0.2091], ["Ni", "6c", 0, 0, 0.4046], ["O", "9e", 0.1507, 0, 0.5], ["O", "18f", 0.01, 0.8507, 0.6872], ["O", "18f", 0.0192, 0.1642, 0.1232]], "relaxed_in": "r²SCAN+U (U = 2.4 eV on Ni)", "starting_structure": "a guess, made by putting other elements into another crystal's structure, and relaxing or resizing it with learned potentials"}, "values": {"band_gap_eV": 2.32, "gap_type": "between opposite spins", "valence_top_at": "zone-boundary point k = (0.5, 0, 0.5)", "conduction_bottom_at": "near k = (0.04, 0, 0.18)", "least_direct_gap_eV": 2.39, "least_direct_gap_at": "near k = (0.04, 0, 0.18)", "sizes_of_the_largest_moments_within_atomic_spheres_μB": {"Ni": 1.7}}, "ground_state": {"method": "r²SCAN+U", "program": "dft", "energy_above_hull_meV_per_atom": 9, "band_gap_eV": 1.18, "magnetic_order": "ferromagnetic", "kind_of_order_is_decided_in_this_method": false}, "notes_on_the_results": {"notes": ["The valence top is in the minority spin, and the conduction bottom in the other.", "The remaining notes are on the crystal's structure and ground state.", "The magnetic order is undecided, since the lowest states are too close to rank with confidence.", "The gap depends on the order: in r²SCAN+U and on the same k-points, another state, with opposed spins and no net moment, has a gap that is 0.07 eV wider."]}, "run_times": {"this_property": ["HSE06 single point with band energies (26 atoms, 3×3×3 k-mesh, bands at 4 k-points, spin-polarised): 5.6 min on 16 vCPUs (Intel Xeon)."]}}